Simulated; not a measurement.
{"formula": "CaMn4S8", "space_group": "R-3m", "property": "orbital make-up of the electronic states", "method": {"name": "r²SCAN, with Löwdin's projections of the states", "program": "our DFT code", "known_error": "In our tests on 61 crystals, our DFT code and VASP agreed within 0.05 eV on a centre and 1 point on a share nine times in ten, but another choice of orbitals often changes a share by 10 to 60% of itself, and typically moves a centre by 0.1 eV, or by 0.3 for an early metal's d and 0.7 for a metal's p."}, "notes": ["Our DFT code projects the states on free atoms' orbitals, made orthogonal by Löwdin's method, and our own script averages over energy, so counts and shares are approximate.", "A shell's centre is the mean energy of the middle 80% of its filled states, over all its element's atoms, and its marks are the means around their 10% and 90% points. Its count includes its share of the bonds, so a formally empty shell has one too.", "Energies are from the Fermi level, and states are counted down to −12 eV, or −17 for S 3p. A shell may have gaps between its marks, so its centre is a mean and needn't be a level. Weight in a distant band can pull a mark far out, and the centre too.", "Densities of states are of both spins, and are converged to about 5%, except beside narrow peaks and in dips. Those at the Fermi level are averaged over about 0.1 eV, so beside a steep edge they take in its tail.", "The rest of the states lies in shells that aren't named, such as most elements' outer s, or in no orbital, as between the atoms. Most metals' empty p shells aren't projected on, so their neighbours' counts and shares take in part of that weight.", "The empty d shell of Ca is projected on for the shares, and not for the counts.", "The d shell of Ca is wide enough to take in part of the neighbours' states, so its weight at the Fermi level can be too high.", "The remaining notes are on the crystal's structure and ground state.", "Without a U, r²SCAN can turn an insulating sulfide or selenide with moments into a metal, as r²SCAN did GaV₄S₈ in our tests, though most such metals had no gap in HSE06 either.", "r²SCAN can give a metal moments that are too large, or that the real one lacks, and can choose the wrong order."], "caution": "The crystal's structure or ground state is in some doubt; see the notes after the results.", "structure": {"cell": {"a": 7.157, "c": 17.964}, "sites": [["Ca", "3a", 0, 0, 0], ["Mn", "3b", 0, 0, 0.5], ["Mn", "9e", 0.5, 0, 0], ["S", "6c", 0, 0, 0.2634], ["S", "18h", 0.1495, 0.8505, 0.5912]], "relaxed_in": "r²SCAN", "starting_structure": "a calculated one from the Materials Project"}, "values": {"filled_shells": {"Mn 3d": {"electrons_per_atom": 5.2, "centre_eV": -3.68, "lower_mark_eV": -5.2, "upper_mark_eV": -1.8}, "S 3p": {"electrons_per_atom": 4.7, "centre_eV": -3.38, "lower_mark_eV": -5.3, "upper_mark_eV": -1.3}}, "states_at_the_fermi_level_per_eV_per_atom": 0.31, "mean_states_per_eV_per_atom_in_ranges_from_the_fermi_level": {"−1.5 to 0 eV": 0.32, "−0.3 to 0 eV": 0.25, "0 to 0.3 eV": 0.32, "0 to 1.5 eV": 0.73}, "shares_at_the_fermi_level_percent": {"S 3p": 52, "Mn 3d": 40, "Ca 3d": 2, "the rest": 5}, "states_at_the_fermi_level_per_eV_per_atom_of_its_element": {"Ca 3d": 0.079, "Mn 3d": 0.4, "S 3p": 0.26}}, "ground_state": {"method": "r²SCAN", "program": "our DFT code", "energy_above_hull_meV_per_atom": 98, "magnetic_order": "ferrimagnetic"}, "notes_on_the_results": {"notes": ["Within 1.5 eV of the Fermi level the density of states, per eV and atom and averaged over about 0.1 eV, is highest (1.28) at +1.35 eV. Within 1.5 eV of the Fermi level it is lowest (0.13) at −0.30 eV.", "The remaining notes are on the crystal's structure and ground state.", "Another structure of this formula, one from the Materials Project in space group R-3m too but with its atoms arranged differently, lies 55 meV per atom below the crystal.", "The Mn ions lie on a symmetry axis and, by a rough count from the net moment, may have their d level partly filled, and no run started from a Jahn–Teller distortion that alternates from ion to ion. So r²SCAN could have missed a gap that needs such a distortion, or an order of the orbitals or charges."]}, "run_times": {"this_property": ["Our DFT code, r²SCAN single point with density of states, 2 runs (13 atoms, 6×6×6 k-mesh, 11×11×11 k-mesh for the density of states, spin-polarised): 57 to 78 s each on 16 vCPUs (Intel Xeon).", "Of these, the runs added for the analysis of the shells (methods run: r²SCAN) used 21 vCPU-minutes.", "Of these, the runs added for the analysis of the Fermi level (methods run: r²SCAN) used 15 vCPU-minutes.", "A calculation may also rest on runs that weren't added for it."]}}